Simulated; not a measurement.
{"formula": "La2AuScTe5", "space_group": "Cmc2_1", "property": "spin–orbit splittings at the band edges", "method": {"name": "r²SCAN with spin–orbit coupling", "program": "dft", "known_error": "In our tests on 11 semiconductors with no atom heavier than tellurium, r²SCAN's split-off energies were typically 5% under the measured ones (in Carrier and Wei, arXiv:cond-mat/0403409), while its gaps are usually too narrow, and its spin splittings have had only one test against measurement (Sakano et al., arXiv:1205.3005)."}, "notes": ["The bands, and so the gap, were made self-consistent with spin–orbit coupling, with no atom moved.", "Coordinates of k are in the reciprocal axes of the conventional cell.", "The remaining notes are on the crystal's structure and ground state.", "The ground state's band edges weren't searched for again with spin–orbit coupling, so its gap with that may be too wide. The ground state's two gaps alone don't show whether spin–orbit coupling has inverted the bands.", "Without spin–orbit coupling, a narrow gap in r²SCAN+rVV10 of a compound of Sb, Te, Hg or Tl can be too wide as well as too narrow."], "caution": "Some of these results are doubtful; see the notes after them.", "values": {"r²SCAN_gap_without_the_coupling_eV": 0.16, "r²SCAN_gap_with_the_coupling_eV": 0.13, "valence_top_at": "near k = (0.01, 0.04, 0)", "conduction_bottom_at": "Γ", "valence_spin_splitting_meV": 38, "valence_spin_splitting_coefficient_α_eV_Å": 0.95, "conduction_spin_splitting_meV": 0, "conduction_spin_splitting_coefficient_α_eV_Å": "under 0.05"}, "structure": {"cell": {"a": 4.347, "b": 18.966, "c": 12.997}, "sites": [["La", "4a", 0, 0.115, 0], ["La", "4a", 0, 0.1242, 0.3813], ["Au", "4a", 0, 0.4252, 0.2371], ["Sc", "4a", 0, 0.1871, 0.6803], ["Te", "4a", 0, 0.042, 0.6249], ["Te", "4a", 0, 0.2898, 0.0283], ["Te", "4a", 0, 0.3007, 0.343], ["Te", "4a", 0, 0.3484, 0.6885], ["Te", "4a", 0, 0.499, 0.9164]], "relaxed_in": "r²SCAN+rVV10", "starting_structure": "a calculated one from the Alexandria database"}, "ground_state": {"method": "r²SCAN+rVV10", "program": "dft", "energy_above_hull_meV_per_atom": 37, "magnetic_order": "none"}, "notes_on_the_results": {"notes": ["r²SCAN's gap with the coupling, 0.13 eV, is well under HSE06's with spin–orbit coupling, 0.38, which can make the spin splittings many times too large.", "Without the coupling, neither edge is a threefold level that lies clear of the other bands, so no split-off energy is given.", "Spins at the valence edge: the band's two branches lie 38 meV apart. The edge lies 0.024 Å⁻¹ from Γ, where time reversal makes them meet, and 9.2 meV higher than the band there. Near Γ they part by 2αk, with a linear coefficient α of 0.95 eV Å along [1 0 0], 0.30 along [0 1 0], and next to nothing at right angles to both. The spins keep mostly to one axis, along [0 1 0]. Their component along it makes up 93% of their squared length, with each direction of k weighted by its splitting squared. Rashba's pattern makes up 75% of the spins' squared length, with the same weights.", "Spins at the conduction edge: the band's two branches lie within 1 meV of each other. Near Γ they have no splitting that is linear in k, or one with a coefficient under 0.05 eV Å. The fit gives about 0.020, which is too small to be resolved here."]}, "run_times": {"this_property": ["r²SCAN single point, 2 runs (18 atoms): 29 s (20 k-points) and 60 s (80 k-points) on 4 vCPUs (AMD EPYC).", "r²SCAN single point with band energies, 2 runs (18 atoms, 80 k-points): 11 s (bands at 4 k-points) and 44 s (bands at 69 k-points) on 16 vCPUs (AMD EPYC).", "r²SCAN+SOC single point with band energies (18 atoms, 48 k-points, with a search for the band edges over many further k-points): 2.0 min on 16 vCPUs (AMD EPYC).", "Together these used 52 vCPU-minutes."]}}